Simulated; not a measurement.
{"material": "amorphous Ga₀.₇In₀.₃O₁.₀₉N₀.₂₇ on GaN", "family": "amorphous insulators on GaN and silicon carbide", "design": {"channel": "GaN", "host": "Ga", "guest": "In", "share": 0.3, "nitrogen": 0.2}, "what": "one periodic stack of amorphous Ga₀.₇In₀.₃O₁.₀₉N₀.₂₇ and GaN(0001), with two interfaces", "formula": "Ga160In17H18N137O69", "method": "Quenched from the melt with the learned potential PET-MAD, and partly relaxed in r²SCAN with the channel's inner planes held. The barriers use this stack's line-up, HSE06 edges for the channel, and dielectric-dependent PBE0 edges for the vibrating glass. The channel is two mirrored halves, whose backs are capped with hydrogen and face each other across a gap.", "check_against_measurements": {"summary": "Barriers for holes were compared with 18 photoemission values from three groups, mostly of simple oxides on GaN. A change of insulator within one group's values was 0.63 eV off, against 1.03 eV for predicting no change, but among the metal oxides alone it was hardly better than predicting no change. Barriers for electrons failed the same check (1.6 eV off, no better than no change), and oxynitrides, the interface's own dipole and the other properties are unchecked.", "properties": {"barrier for holes": {"bar": "missed, with an error in a change of 0.63 eV, where 0.5 was allowed and predicting no change gives 1.03", "least_change_taken_as_resolved": "0.65 eV"}}, "failed": {"barrier for electrons": "an error in a change of 1.63 eV, against a bar of 0.50 and 1.60 for predicting no change"}}, "known_limit": "Against 12 measured cases on GaN and SiC, ten of this method's conduction edges were within about 0.8 eV, as often high as low. MgO's was about 3 eV too low, and that of an oxide of Al and Ti 1.5 eV too high. So a change in the barrier for electrons between insulators was no better than predicting none.", "caveats": ["By our own rule, a cell is partly crystallised if its cations' strongest Bragg peak is over half a perfect crystal's. Glassy ones have 0.15 to 0.4 of it, and some lie between.", "The hybrid's gaps of these glasses can miss those of real films by about 2 eV either way. Silica's is 9.9 eV against a measured 8.9 (Afanas'ev and Stesmans, 2000), and MgO's barriers on GaN are 2.3 eV for holes and 0.1 for electrons, against a measured 1.2 and 2.8 (Supardan and colleagues, 2019)."], "against_photoemission": "This very pair wasn't compared. In the check's Ga₂O₃ on GaN, the insulator's conduction edge over the channel's valence edge is 0.38 eV below one group's measured value, and the barrier for holes is within 0.1 eV of one group's measured value. Nitrogen moves the valence edge, and this design may miss by another amount.", "quench_ps": 13.8, "partly_crystallised": false, "strongest_bragg_peak_of_the_cations": 0.212, "barriers_ev": {"electrons": -0.97, "holes": 0.486}, "r2scan_gap_at_one_k_point_ev": 1.88, "largest_force_left_ev_angstrom": 0.072, "structure_from_learned_potential": {"lattice_angstrom": [[9.567, 5.524, 0.0], [-9.567, 5.524, 0.0], [0.0, 0.0, 48.748]], "sites_fractional": [["Ga", 0.006, 0.497, 0.5759], ["Ga", 0.1764, 0.8304, 0.5759], ["Ga", 0.0068, 0.0004, 0.5749], ["Ga", 0.1742, 0.3321, 0.5746], ["Ga", 0.3404, 0.6653, 0.5763], ["Ga", 0.3382, 0.1651, 0.5764], ["Ga", 0.512, 0.5013, 0.5754], ["Ga", 0.6762, 0.8324, 0.5769], ["Ga", 0.5078, 0.0012, 0.5764], ["Ga", 0.6724, 0.3294, 0.5753], ["Ga", 0.8423, 0.6646, 0.5752], ["Ga", 0.8381, 0.1639, 0.575], ["N", 0.1731, 0.6623, 0.5628], ["N", 0.3403, 0.9982, 0.5627], ["N", 0.1727, 0.1659, 0.5618], ["N", 0.3428, 0.5013, 0.5626], ["N", 0.5071, 0.8319, 0.5638], ["N", 0.5061, 0.3315, 0.5628], ["N", 0.6773, 0.6689, 0.5624], ["N", 0.8377, 0.9976, 0.5621], ["N", 0.6719, 0.1642, 0.5617], ["N", 0.8396, 0.497, 0.5622], ["N", 0.0093, 0.8323, 0.5627], ["N", 0.0051, 0.3315, 0.5623], ["Ga", 0.1675, 0.666, 0.5226], ["Ga", 0.3343, 0.9999, 0.5228], ["Ga", 0.1675, 0.1665, 0.5223], ["Ga", 0.3347, 0.5006, 0.5226], ["Ga", 0.5011, 0.8333, 0.5231], ["Ga", 0.5005, 0.3328, 0.5227], ["Ga", 0.6681, 0.6674, 0.5225], ["Ga", 0.8334, 0.9994, 0.5224], ["Ga", 0.667, 0.1662, 0.5222], ["Ga", 0.834, 0.4994, 0.5224], ["Ga", 0.0013, 0.8331, 0.5226], ["Ga", 0.0004, 0.3331, 0.5224], ["N", 0.0, 0.5, 0.5092], ["N", 0.1667, 0.8333, 0.5092], ["N", 0.0, 0.0, 0.5092], ["N", 0.1667, 0.3333, 0.5092], ["N", 0.3333, 0.6667, 0.5092], ["N", 0.3333, 0.1667, 0.5092], ["N", 0.5, 0.5, 0.5092], ["N", 0.6667, 0.8333, 0.5092], ["N", 0.5, 0.0, 0.5092], ["N", 0.6667, 0.3333, 0.5092], ["N", 0.8333, 0.6667, 0.5092], ["N", 0.8333, 0.1667, 0.5092], ["Ga", 0.0, 0.5, 0.469], ["Ga", 0.1667, 0.8333, 0.469], ["Ga", 0.0, 0.0, 0.469], ["Ga", 0.1667, 0.3333, 0.469], ["Ga", 0.3333, 0.6667, 0.469], ["Ga", 0.3333, 0.1667, 0.469], ["Ga", 0.5, 0.5, 0.469], ["Ga", 0.6667, 0.8333, 0.469], ["Ga", 0.5, 0.0, 0.469], ["Ga", 0.6667, 0.3333, 0.469], ["Ga", 0.8333, 0.6667, 0.469], ["Ga", 0.8333, 0.1667, 0.469], ["N", 0.1667, 0.6667, 0.4559], ["N", 0.3333, 1.0, 0.4559], ["N", 0.1667, 0.1667, 0.4559], ["N", 0.3333, 0.5, 0.4559], ["N", 0.5, 0.8333, 0.4559], ["N", 0.5, 0.3333, 0.4559], ["N", 0.6667, 0.6667, 0.4559], ["N", 0.8333, 1.0, 0.4559], ["N", 0.6667, 0.1667, 0.4559], ["N", 0.8333, 0.5, 0.4559], ["N", 0.0, 0.8333, 0.4559], ["N", 1.0, 0.3333, 0.4559], ["Ga", 0.1667, 0.6667, 0.4157], ["Ga", 0.3333, 1.0, 0.4157], ["Ga", 0.1667, 0.1667, 0.4157], ["Ga", 0.3333, 0.5, 0.4157], ["Ga", 0.5, 0.8333, 0.4157], ["Ga", 0.5, 0.3333, 0.4157], ["Ga", 0.6667, 0.6667, 0.4157], ["Ga", 0.8333, 1.0, 0.4157], ["Ga", 0.6667, 0.1667, 0.4157], ["Ga", 0.8333, 0.5, 0.4157], ["Ga", 0.0, 0.8333, 0.4157], ["Ga", 1.0, 0.3333, 0.4157], ["N", 0.0, 0.5, 0.4026], ["N", 0.1667, 0.8333, 0.4026], ["N", 0.0, 0.0, 0.4026], ["N", 0.1667, 0.3333, 0.4026], ["N", 0.3333, 0.6667, 0.4026], ["N", 0.3333, 0.1667, 0.4026], ["N", 0.5, 0.5, 0.4026], ["N", 0.6667, 0.8333, 0.4026], ["N", 0.5, 0.0, 0.4026], ["N", 0.6667, 0.3333, 0.4026], ["N", 0.8333, 0.6667, 0.4026], ["N", 0.8333, 0.1667, 0.4026], ["Ga", 0.0, 0.5, 0.3625], ["Ga", 0.1667, 0.8333, 0.3625], ["Ga", 0.0, 0.0, 0.3625], ["Ga", 0.1667, 0.3333, 0.3625], ["Ga", 0.3333, 0.6667, 0.3625], ["Ga", 0.3333, 0.1667, 0.3625], ["Ga", 0.5, 0.5, 0.3625], ["Ga", 0.6667, 0.8333, 0.3625], ["Ga", 0.5, 0.0, 0.3625], ["Ga", 0.6667, 0.3333, 0.3625], ["Ga", 0.8333, 0.6667, 0.3625], ["Ga", 0.8333, 0.1667, 0.3625], ["N", 0.1667, 0.6667, 0.3493], ["N", 0.3333, 1.0, 0.3493], ["N", 0.1667, 0.1667, 0.3493], ["N", 0.3333, 0.5, 0.3493], ["N", 0.5, 0.8333, 0.3493], ["N", 0.5, 0.3333, 0.3493], ["N", 0.6667, 0.6667, 0.3493], ["N", 0.8333, 1.0, 0.3493], ["N", 0.6667, 0.1667, 0.3493], ["N", 0.8333, 0.5, 0.3493], ["N", 0.0, 0.8333, 0.3493], ["N", 1.0, 0.3333, 0.3493], ["H", 0.3333, 1.0, 0.3284], ["H", 0.1667, 0.1667, 0.3284], ["H", 0.3333, 0.5, 0.3284], ["H", 0.5, 0.8333, 0.3284], ["H", 0.6667, 0.6667, 0.3284], ["H", 0.6667, 0.1667, 0.3284], ["H", 0.8333, 0.5, 0.3284], ["H", 0.0, 0.8333, 0.3284], ["H", 1.0, 0.3333, 0.3284], ["Ga", 0.9953, 0.4986, 0.0015], ["Ga", 0.1652, 0.8369, 0.9987], ["Ga", 0.9972, 0.0002, 0.9986], ["Ga", 0.1646, 0.3349, 0.0008], ["Ga", 0.3283, 0.6671, 0.0017], ["Ga", 0.3293, 0.1693, 0.9981], ["Ga", 0.4991, 0.5041, 0.0017], ["Ga", 0.6675, 0.8349, 0.0015], ["Ga", 0.5004, 0.9991, 0.999], ["Ga", 0.6627, 0.3324, 0.9992], ["Ga", 0.8315, 0.6668, 0.0035], ["Ga", 0.8346, 0.1706, 0.997], ["N", 0.1613, 0.6686, 0.0133], ["N", 0.3343, 0.0031, 0.0115], ["N", 0.1642, 0.1663, 0.0129], ["N", 0.3311, 0.5017, 0.0136], ["N", 0.4977, 0.8342, 0.0136], ["N", 0.4966, 0.3331, 0.0127], ["N", 0.6651, 0.6679, 0.015], ["N", 0.8341, 0.0044, 0.0131], ["N", 0.665, 0.1666, 0.0118], ["N", 0.8281, 0.4964, 0.0137], ["N", 0.0005, 0.8362, 0.0134], ["N", 0.9979, 0.3343, 0.0135], ["Ga", 0.1658, 0.6673, 0.0533], ["Ga", 0.3338, 0.0007, 0.0524], ["Ga", 0.1664, 0.1661, 0.0529], ["Ga", 0.3328, 0.4999, 0.0536], ["Ga", 0.5001, 0.834, 0.0534], ["Ga", 0.4995, 0.3326, 0.0529], ["Ga", 0.6662, 0.667, 0.0543], ["Ga", 0.8344, 0.0015, 0.0528], ["Ga", 0.6671, 0.1665, 0.0524], ["Ga", 0.8323, 0.4987, 0.0537], ["Ga", 0.0011, 0.8349, 0.0533], ["Ga", 0.9992, 0.3325, 0.0532], ["N", 0.0, 0.5, 0.0664], ["N", 0.1667, 0.8333, 0.0664], ["N", 0.0, 0.0, 0.0664], ["N", 0.1667, 0.3333, 0.0664], ["N", 0.3333, 0.6667, 0.0664], ["N", 0.3333, 0.1667, 0.0664], ["N", 0.5, 0.5, 0.0664], ["N", 0.6667, 0.8333, 0.0664], ["N", 0.5, 0.0, 0.0664], ["N", 0.6667, 0.3333, 0.0664], ["N", 0.8333, 0.6667, 0.0664], ["N", 0.8333, 0.1667, 0.0664], ["Ga", 0.0, 0.5, 0.1066], ["Ga", 0.1667, 0.8333, 0.1066], ["Ga", 0.0, 0.0, 0.1066], ["Ga", 0.1667, 0.3333, 0.1066], ["Ga", 0.3333, 0.6667, 0.1066], ["Ga", 0.3333, 0.1667, 0.1066], ["Ga", 0.5, 0.5, 0.1066], ["Ga", 0.6667, 0.8333, 0.1066], ["Ga", 0.5, 0.0, 0.1066], ["Ga", 0.6667, 0.3333, 0.1066], ["Ga", 0.8333, 0.6667, 0.1066], ["Ga", 0.8333, 0.1667, 0.1066], ["N", 0.1667, 0.6667, 0.1197], ["N", 0.3333, 1.0, 0.1197], ["N", 0.1667, 0.1667, 0.1197], ["N", 0.3333, 0.5, 0.1197], ["N", 0.5, 0.8333, 0.1197], ["N", 0.5, 0.3333, 0.1197], ["N", 0.6667, 0.6667, 0.1197], ["N", 0.8333, 1.0, 0.1197], ["N", 0.6667, 0.1667, 0.1197], ["N", 0.8333, 0.5, 0.1197], ["N", 0.0, 0.8333, 0.1197], ["N", 1.0, 0.3333, 0.1197], ["Ga", 0.1667, 0.6667, 0.1598], ["Ga", 0.3333, 1.0, 0.1598], ["Ga", 0.1667, 0.1667, 0.1598], ["Ga", 0.3333, 0.5, 0.1598], ["Ga", 0.5, 0.8333, 0.1598], ["Ga", 0.5, 0.3333, 0.1598], ["Ga", 0.6667, 0.6667, 0.1598], ["Ga", 0.8333, 1.0, 0.1598], ["Ga", 0.6667, 0.1667, 0.1598], ["Ga", 0.8333, 0.5, 0.1598], ["Ga", 0.0, 0.8333, 0.1598], ["Ga", 1.0, 0.3333, 0.1598], ["N", 0.0, 0.5, 0.173], ["N", 0.1667, 0.8333, 0.173], ["N", 0.0, 0.0, 0.173], ["N", 0.1667, 0.3333, 0.173], ["N", 0.3333, 0.6667, 0.173], ["N", 0.3333, 0.1667, 0.173], ["N", 0.5, 0.5, 0.173], ["N", 0.6667, 0.8333, 0.173], ["N", 0.5, 0.0, 0.173], ["N", 0.6667, 0.3333, 0.173], ["N", 0.8333, 0.6667, 0.173], ["N", 0.8333, 0.1667, 0.173], ["Ga", 0.0, 0.5, 0.2131], ["Ga", 0.1667, 0.8333, 0.2131], ["Ga", 0.0, 0.0, 0.2131], ["Ga", 0.1667, 0.3333, 0.2131], ["Ga", 0.3333, 0.6667, 0.2131], ["Ga", 0.3333, 0.1667, 0.2131], ["Ga", 0.5, 0.5, 0.2131], ["Ga", 0.6667, 0.8333, 0.2131], ["Ga", 0.5, 0.0, 0.2131], ["Ga", 0.6667, 0.3333, 0.2131], ["Ga", 0.8333, 0.6667, 0.2131], ["Ga", 0.8333, 0.1667, 0.2131], ["N", 0.1667, 0.6667, 0.2262], ["N", 0.3333, 1.0, 0.2262], ["N", 0.1667, 0.1667, 0.2262], ["N", 0.3333, 0.5, 0.2262], ["N", 0.5, 0.8333, 0.2262], ["N", 0.5, 0.3333, 0.2262], ["N", 0.6667, 0.6667, 0.2262], ["N", 0.8333, 1.0, 0.2262], ["N", 0.6667, 0.1667, 0.2262], ["N", 0.8333, 0.5, 0.2262], ["N", 0.0, 0.8333, 0.2262], ["N", 1.0, 0.3333, 0.2262], ["H", 0.3333, 1.0, 0.2472], ["H", 0.1667, 0.1667, 0.2472], ["H", 0.3333, 0.5, 0.2472], ["H", 0.5, 0.8333, 0.2472], ["H", 0.6667, 0.6667, 0.2472], ["H", 0.6667, 0.1667, 0.2472], ["H", 0.8333, 0.5, 0.2472], ["H", 0.0, 0.8333, 0.2472], ["H", 1.0, 0.3333, 0.2472], ["O", 0.3938, 0.7308, 0.8636], ["O", 0.6567, 0.993, 0.7517], ["In", 0.6961, 0.4382, 0.7454], ["N", 0.3878, 0.9838, 0.7198], ["O", 0.5721, 0.383, 0.7068], ["O", 0.6894, 0.8323, 0.6161], ["Ga", 0.5423, 0.4835, 0.801], ["Ga", 0.9824, 0.5916, 0.6892], ["Ga", 0.5849, 0.4664, 0.8907], ["O", 0.4186, 0.351, 0.9097], ["O", 0.7461, 0.4965, 0.6607], ["O", 0.1822, 0.8093, 0.6136], ["O", 0.9849, 0.1478, 0.6591], ["Ga", 0.833, 0.9991, 0.7551], ["In", 0.7163, 0.8366, 0.888], ["O", 0.5148, 0.5154, 0.9638], ["In", 0.9727, 0.8992, 0.6968], ["Ga", 0.2568, 0.3043, 0.889], ["O", 0.6549, 0.3369, 0.9602], ["Ga", 0.3603, 0.4072, 0.7475], ["N", 0.1424, 0.6088, 0.7092], ["N", 0.4184, 0.8076, 0.7992], ["Ga", 0.9871, 0.4259, 0.728], ["O", 0.8261, 0.3063, 0.6582], ["N", 0.157, 0.8355, 0.9586], ["Ga", 0.3674, 0.1811, 0.6473], ["N", 0.8832, 0.8439, 0.6587], ["O", 0.9656, 0.6586, 0.9245], ["In", 0.3582, 0.483, 0.6347], ["O", 0.8536, 0.2356, 0.866], ["In", 0.5255, 0.8447, 0.6379], ["O", 0.8171, 0.8016, 0.9217], ["O", 0.5227, 0.1644, 0.6625], ["In", 0.8466, 0.1403, 0.6895], ["In", 0.5665, 0.2022, 0.8069], ["O", 0.6068, 0.3292, 0.874], ["Ga", 0.8411, 0.4822, 0.6302], ["O", 0.1991, 0.5075, 0.6579], ["Ga", 0.205, 0.6844, 0.6389], ["N", 0.8414, 0.1725, 0.9583], ["In", 0.3284, 0.0071, 0.9393], ["N", 0.9067, 0.0155, 0.7194], ["Ga", 0.8182, 0.4914, 0.9392], ["O", 0.0068, 0.4936, 0.6151], ["Ga", 0.4942, 0.8041, 0.9487], ["O", 0.8224, 0.3593, 0.9132], ["In", 0.0197, 0.3556, 0.9356], ["N", 0.8491, 0.4656, 0.7133], ["O", 0.5389, 0.4796, 0.7621], ["In", 0.5098, 0.9168, 0.842], ["Ga", 0.4828, 0.458, 0.6877], ["O", 0.7012, 0.0105, 0.657], ["O", 0.5293, 0.6141, 0.665], ["N", 0.1623, 0.5786, 0.9133], ["O", 0.6949, 0.1815, 0.7063], ["O", 0.1129, 0.8849, 0.7242], ["Ga", 0.2645, 0.8398, 0.7907], ["O", 0.4743, 0.313, 0.8143], ["In", 0.8801, 0.5968, 0.8225], ["Ga", 0.273, 0.0444, 0.7424], ["Ga", 0.4788, 0.6254, 0.8515], ["O", 0.4769, 0.0987, 0.9089], ["Ga", 0.8418, 0.229, 0.8267], ["O", 0.4976, 0.9798, 0.9587], ["O", 0.6506, 0.8255, 0.8436], ["N", 0.6629, 0.8271, 0.9629], ["Ga", 0.6094, 0.935, 0.7878], ["O", 0.3589, 0.8245, 0.6627], ["In", 0.0649, 0.8736, 0.636], ["Ga", 0.1471, 0.1737, 0.9456], ["Ga", 0.6758, 0.6709, 0.9466], ["O", 0.6172, 0.6228, 0.8733], ["Ga", 0.7815, 0.8132, 0.8201], ["Ga", 0.3848, 0.9901, 0.6792], ["Ga", 0.0239, 0.5969, 0.7744], ["O", 0.9928, 0.9867, 0.612], ["O", 0.9986, 0.1625, 0.7653], ["N", 0.3264, 0.1846, 0.9579], ["Ga", 0.3514, 0.6178, 0.7914], ["O", 0.1619, 0.3318, 0.9631], ["O", 0.1001, 0.6852, 0.8082], ["Ga", 0.1482, 0.6662, 0.9462], ["O", 0.9194, 0.997, 0.8687], ["Ga", 0.2275, 0.7906, 0.7237], ["Ga", 0.8222, 0.9915, 0.9451], ["Ga", 0.3317, 0.623, 0.8967], ["Ga", 0.8602, 0.9931, 0.6367], ["Ga", 0.9171, 0.1377, 0.8887], ["O", 0.2699, 0.1637, 0.8699], ["N", 0.091, 0.2323, 0.9102], ["O", 0.3621, 0.3303, 0.662], ["O", 0.8271, 0.6629, 0.9656], ["In", 0.0729, 0.6725, 0.888], ["O", 0.4381, 0.056, 0.845], ["In", 0.0851, 0.9679, 0.8601], ["N", 0.9952, 0.9962, 0.9584], ["O", 0.9904, 0.5032, 0.9627], ["O", 0.2341, 0.0102, 0.6656], ["N", 0.7529, 0.0217, 0.9101], ["In", 0.6751, 0.1494, 0.9301], ["O", 0.8425, 0.1563, 0.613], ["O", 0.851, 0.6444, 0.6129], ["Ga", 0.4342, 0.1523, 0.8749], ["O", 0.7787, 0.3619, 0.8276], ["O", 0.3184, 0.1431, 0.6126], ["In", 0.0176, 0.3228, 0.6363], ["O", 0.0453, 0.6743, 0.6569], ["O", 0.9518, 0.8303, 0.8299], ["O", 0.4978, 0.725, 0.9156], ["N", 0.2592, 0.4578, 0.7711], ["O", 0.6983, 0.3204, 0.6127], ["O", 0.9023, 0.5574, 0.8644], ["O", 0.3479, 0.6722, 0.616], ["O", 0.9829, 0.4173, 0.7658], ["O", 0.6012, 0.2298, 0.7607], ["Ga", 0.6857, 0.1624, 0.6334], ["O", 0.1828, 0.3484, 0.6118], ["In", 0.7056, 0.6558, 0.6408], ["Ga", 0.0764, 0.1865, 0.7296], ["O", 0.1938, 0.7279, 0.7594], ["O", 0.254, 0.2064, 0.7378], ["Ga", 0.7936, 0.366, 0.8713], ["O", 0.8483, 0.5696, 0.7756], ["N", 0.0514, 0.3187, 0.7098], ["O", 0.3264, 0.4805, 0.8744], ["O", 0.1669, 0.8841, 0.8868], ["O", 0.3186, 0.6851, 0.9639], ["O", 0.5388, 0.0119, 0.6139], ["Ga", 0.4918, 0.3556, 0.9455], ["Ga", 0.9747, 0.8162, 0.9436], ["N", 0.6656, 0.0786, 0.8138], ["O", 0.304, 0.0115, 0.7785], ["O", 0.5327, 0.5195, 0.6126], ["O", 0.0202, 0.2925, 0.8181], ["Ga", 0.5783, 0.0938, 0.7353], ["O", 0.7548, 0.886, 0.7867], ["O", 0.4409, 0.5628, 0.8163], ["Ga", 0.211, 0.4895, 0.6961], ["Ga", 0.6956, 0.3365, 0.6853], ["Ga", 0.0783, 0.333, 0.7836], ["O", 0.7059, 0.6207, 0.8162], ["O", 0.6682, 0.5135, 0.9247], ["O", 0.3647, 0.4824, 0.7122]]}, "structure_after_r2scan": {"lattice_angstrom": [[9.567, 5.524, 0.0], [-9.567, 5.524, 0.0], [0.0, 0.0, 48.748]], "sites_fractional": [["Ga", 0.0041, 0.4973, 0.5757], ["Ga", 0.1738, 0.8307, 0.5759], ["Ga", 0.004, 0.0004, 0.575], ["Ga", 0.1716, 0.3319, 0.5745], ["Ga", 0.3378, 0.6658, 0.5761], ["Ga", 0.3357, 0.165, 0.5765], ["Ga", 0.5093, 0.5011, 0.5755], ["Ga", 0.6732, 0.8325, 0.5769], ["Ga", 0.5057, 0.0021, 0.5761], ["Ga", 0.6712, 0.3303, 0.5751], ["Ga", 0.8396, 0.6649, 0.575], ["Ga", 0.8366, 0.1639, 0.5745], ["N", 0.1711, 0.663, 0.5627], ["N", 0.3381, 0.9984, 0.5628], ["N", 0.1704, 0.1658, 0.5619], ["N", 0.3405, 0.5014, 0.5627], ["N", 0.5049, 0.8325, 0.5637], ["N", 0.5043, 0.3316, 0.563], ["N", 0.6746, 0.6689, 0.5624], ["N", 0.8353, 0.9972, 0.5621], ["N", 0.6706, 0.165, 0.5617], ["N", 0.8383, 0.4979, 0.5622], ["N", 0.007, 0.8327, 0.5628], ["N", 0.0034, 0.3319, 0.5622], ["Ga", 0.1672, 0.6662, 0.5225], ["Ga", 0.334, 1.0, 0.5228], ["Ga", 0.1673, 0.1665, 0.5223], ["Ga", 0.3344, 0.5006, 0.5226], ["Ga", 0.5009, 0.8335, 0.523], ["Ga", 0.5002, 0.3328, 0.5228], ["Ga", 0.6678, 0.6675, 0.5225], ["Ga", 0.8332, 0.9992, 0.5223], ["Ga", 0.6669, 0.1663, 0.5221], ["Ga", 0.834, 0.4997, 0.5223], ["Ga", 0.0011, 0.8334, 0.5226], ["Ga", 0.0003, 0.3333, 0.5223], ["N", 0.0, 0.5, 0.5092], ["N", 0.1667, 0.8333, 0.5092], ["N", 0.0, 0.0, 0.5092], ["N", 0.1667, 0.3333, 0.5092], ["N", 0.3333, 0.6667, 0.5092], ["N", 0.3333, 0.1667, 0.5092], ["N", 0.5, 0.5, 0.5092], ["N", 0.6667, 0.8333, 0.5092], ["N", 0.5, 0.0, 0.5092], ["N", 0.6667, 0.3333, 0.5092], ["N", 0.8333, 0.6667, 0.5092], ["N", 0.8333, 0.1667, 0.5092], ["Ga", 0.0, 0.5, 0.469], ["Ga", 0.1667, 0.8333, 0.469], ["Ga", 0.0, 0.0, 0.469], ["Ga", 0.1667, 0.3333, 0.469], ["Ga", 0.3333, 0.6667, 0.469], ["Ga", 0.3333, 0.1667, 0.469], ["Ga", 0.5, 0.5, 0.469], ["Ga", 0.6667, 0.8333, 0.469], ["Ga", 0.5, 0.0, 0.469], ["Ga", 0.6667, 0.3333, 0.469], ["Ga", 0.8333, 0.6667, 0.469], ["Ga", 0.8333, 0.1667, 0.469], ["N", 0.1667, 0.6667, 0.4559], ["N", 0.3333, 1.0, 0.4559], ["N", 0.1667, 0.1667, 0.4559], ["N", 0.3333, 0.5, 0.4559], ["N", 0.5, 0.8333, 0.4559], ["N", 0.5, 0.3333, 0.4559], ["N", 0.6667, 0.6667, 0.4559], ["N", 0.8333, 1.0, 0.4559], ["N", 0.6667, 0.1667, 0.4559], ["N", 0.8333, 0.5, 0.4559], ["N", 0.0, 0.8333, 0.4559], ["N", 1.0, 0.3333, 0.4559], ["Ga", 0.1667, 0.6667, 0.4157], ["Ga", 0.3333, 1.0, 0.4157], ["Ga", 0.1667, 0.1667, 0.4157], ["Ga", 0.3333, 0.5, 0.4157], ["Ga", 0.5, 0.8333, 0.4157], ["Ga", 0.5, 0.3333, 0.4157], ["Ga", 0.6667, 0.6667, 0.4157], ["Ga", 0.8333, 1.0, 0.4157], ["Ga", 0.6667, 0.1667, 0.4157], ["Ga", 0.8333, 0.5, 0.4157], ["Ga", 0.0, 0.8333, 0.4157], ["Ga", 1.0, 0.3333, 0.4157], ["N", 0.0, 0.5, 0.4026], ["N", 0.1667, 0.8333, 0.4026], ["N", 0.0, 0.0, 0.4026], ["N", 0.1667, 0.3333, 0.4026], ["N", 0.3333, 0.6667, 0.4026], ["N", 0.3333, 0.1667, 0.4026], ["N", 0.5, 0.5, 0.4026], ["N", 0.6667, 0.8333, 0.4026], ["N", 0.5, 0.0, 0.4026], ["N", 0.6667, 0.3333, 0.4026], ["N", 0.8333, 0.6667, 0.4026], ["N", 0.8333, 0.1667, 0.4026], ["Ga", 0.0, 0.5, 0.3625], ["Ga", 0.1667, 0.8333, 0.3625], ["Ga", 0.0, 0.0, 0.3625], ["Ga", 0.1667, 0.3333, 0.3625], ["Ga", 0.3333, 0.6667, 0.3625], ["Ga", 0.3333, 0.1667, 0.3625], ["Ga", 0.5, 0.5, 0.3625], ["Ga", 0.6667, 0.8333, 0.3625], ["Ga", 0.5, 0.0, 0.3625], ["Ga", 0.6667, 0.3333, 0.3625], ["Ga", 0.8333, 0.6667, 0.3625], ["Ga", 0.8333, 0.1667, 0.3625], ["N", 0.1667, 0.6667, 0.3493], ["N", 0.3333, 1.0, 0.3493], ["N", 0.1667, 0.1667, 0.3493], ["N", 0.3333, 0.5, 0.3493], ["N", 0.5, 0.8333, 0.3493], ["N", 0.5, 0.3333, 0.3493], ["N", 0.6667, 0.6667, 0.3493], ["N", 0.8333, 1.0, 0.3493], ["N", 0.6667, 0.1667, 0.3493], ["N", 0.8333, 0.5, 0.3493], ["N", 0.0, 0.8333, 0.3493], ["N", 1.0, 0.3333, 0.3493], ["H", 0.3333, 1.0, 0.3284], ["H", 0.1667, 0.1667, 0.3284], ["H", 0.3333, 0.5, 0.3284], ["H", 0.5, 0.8333, 0.3284], ["H", 0.6667, 0.6667, 0.3284], ["H", 0.6667, 0.1667, 0.3284], ["H", 0.8333, 0.5, 0.3284], ["H", 0.0, 0.8333, 0.3284], ["H", 1.0, 0.3333, 0.3284], ["Ga", 0.9928, 0.4991, 0.0014], ["Ga", 0.1617, 0.8368, 0.9985], ["Ga", 0.9938, 0.0003, 0.9982], ["Ga", 0.1616, 0.3354, 0.0006], ["Ga", 0.3253, 0.6676, 0.0015], ["Ga", 0.3259, 0.1701, 0.998], ["Ga", 0.4964, 0.5046, 0.0017], ["Ga", 0.6638, 0.8351, 0.0014], ["Ga", 0.4974, 0.9998, 0.9989], ["Ga", 0.6598, 0.333, 0.9991], ["Ga", 0.8284, 0.6671, 0.0032], ["Ga", 0.8315, 0.1715, 0.9971], ["N", 0.1588, 0.6691, 0.0133], ["N", 0.3312, 0.0036, 0.0113], ["N", 0.161, 0.1665, 0.0128], ["N", 0.3283, 0.5023, 0.0135], ["N", 0.4946, 0.8347, 0.0135], ["N", 0.494, 0.3337, 0.0126], ["N", 0.6626, 0.6685, 0.0149], ["N", 0.8312, 0.0045, 0.0128], ["N", 0.6621, 0.1673, 0.0118], ["N", 0.8256, 0.4971, 0.0136], ["N", 0.9975, 0.8365, 0.0132], ["N", 0.9953, 0.3348, 0.0135], ["Ga", 0.1654, 0.6674, 0.0533], ["Ga", 0.3334, 0.0008, 0.0523], ["Ga", 0.1659, 0.1661, 0.0528], ["Ga", 0.3324, 0.5, 0.0535], ["Ga", 0.4996, 0.8341, 0.0534], ["Ga", 0.4991, 0.3327, 0.0529], ["Ga", 0.666, 0.6671, 0.0542], ["Ga", 0.8341, 0.0015, 0.0527], ["Ga", 0.6666, 0.1666, 0.0524], ["Ga", 0.832, 0.4989, 0.0536], ["Ga", 0.0007, 0.835, 0.0532], ["Ga", 0.9989, 0.3327, 0.0532], ["N", 0.0, 0.5, 0.0664], ["N", 0.1667, 0.8333, 0.0664], ["N", 0.0, 0.0, 0.0664], ["N", 0.1667, 0.3333, 0.0664], ["N", 0.3333, 0.6667, 0.0664], ["N", 0.3333, 0.1667, 0.0664], ["N", 0.5, 0.5, 0.0664], ["N", 0.6667, 0.8333, 0.0664], ["N", 0.5, 0.0, 0.0664], ["N", 0.6667, 0.3333, 0.0664], ["N", 0.8333, 0.6667, 0.0664], ["N", 0.8333, 0.1667, 0.0664], ["Ga", 0.0, 0.5, 0.1066], ["Ga", 0.1667, 0.8333, 0.1066], ["Ga", 0.0, 0.0, 0.1066], ["Ga", 0.1667, 0.3333, 0.1066], ["Ga", 0.3333, 0.6667, 0.1066], ["Ga", 0.3333, 0.1667, 0.1066], ["Ga", 0.5, 0.5, 0.1066], ["Ga", 0.6667, 0.8333, 0.1066], ["Ga", 0.5, 0.0, 0.1066], ["Ga", 0.6667, 0.3333, 0.1066], ["Ga", 0.8333, 0.6667, 0.1066], ["Ga", 0.8333, 0.1667, 0.1066], ["N", 0.1667, 0.6667, 0.1197], ["N", 0.3333, 1.0, 0.1197], ["N", 0.1667, 0.1667, 0.1197], ["N", 0.3333, 0.5, 0.1197], ["N", 0.5, 0.8333, 0.1197], ["N", 0.5, 0.3333, 0.1197], ["N", 0.6667, 0.6667, 0.1197], ["N", 0.8333, 1.0, 0.1197], ["N", 0.6667, 0.1667, 0.1197], ["N", 0.8333, 0.5, 0.1197], ["N", 0.0, 0.8333, 0.1197], ["N", 1.0, 0.3333, 0.1197], ["Ga", 0.1667, 0.6667, 0.1598], ["Ga", 0.3333, 1.0, 0.1598], ["Ga", 0.1667, 0.1667, 0.1598], ["Ga", 0.3333, 0.5, 0.1598], ["Ga", 0.5, 0.8333, 0.1598], ["Ga", 0.5, 0.3333, 0.1598], ["Ga", 0.6667, 0.6667, 0.1598], ["Ga", 0.8333, 1.0, 0.1598], ["Ga", 0.6667, 0.1667, 0.1598], ["Ga", 0.8333, 0.5, 0.1598], ["Ga", 0.0, 0.8333, 0.1598], ["Ga", 1.0, 0.3333, 0.1598], ["N", 0.0, 0.5, 0.173], ["N", 0.1667, 0.8333, 0.173], ["N", 0.0, 0.0, 0.173], ["N", 0.1667, 0.3333, 0.173], ["N", 0.3333, 0.6667, 0.173], ["N", 0.3333, 0.1667, 0.173], ["N", 0.5, 0.5, 0.173], ["N", 0.6667, 0.8333, 0.173], ["N", 0.5, 0.0, 0.173], ["N", 0.6667, 0.3333, 0.173], ["N", 0.8333, 0.6667, 0.173], ["N", 0.8333, 0.1667, 0.173], ["Ga", 0.0, 0.5, 0.2131], ["Ga", 0.1667, 0.8333, 0.2131], ["Ga", 0.0, 0.0, 0.2131], ["Ga", 0.1667, 0.3333, 0.2131], ["Ga", 0.3333, 0.6667, 0.2131], ["Ga", 0.3333, 0.1667, 0.2131], ["Ga", 0.5, 0.5, 0.2131], ["Ga", 0.6667, 0.8333, 0.2131], ["Ga", 0.5, 0.0, 0.2131], ["Ga", 0.6667, 0.3333, 0.2131], ["Ga", 0.8333, 0.6667, 0.2131], ["Ga", 0.8333, 0.1667, 0.2131], ["N", 0.1667, 0.6667, 0.2262], ["N", 0.3333, 1.0, 0.2262], ["N", 0.1667, 0.1667, 0.2262], ["N", 0.3333, 0.5, 0.2262], ["N", 0.5, 0.8333, 0.2262], ["N", 0.5, 0.3333, 0.2262], ["N", 0.6667, 0.6667, 0.2262], ["N", 0.8333, 1.0, 0.2262], ["N", 0.6667, 0.1667, 0.2262], ["N", 0.8333, 0.5, 0.2262], ["N", 0.0, 0.8333, 0.2262], ["N", 1.0, 0.3333, 0.2262], ["H", 0.3333, 1.0, 0.2472], ["H", 0.1667, 0.1667, 0.2472], ["H", 0.3333, 0.5, 0.2472], ["H", 0.5, 0.8333, 0.2472], ["H", 0.6667, 0.6667, 0.2472], ["H", 0.6667, 0.1667, 0.2472], ["H", 0.8333, 0.5, 0.2472], ["H", 0.0, 0.8333, 0.2472], ["H", 1.0, 0.3333, 0.2472], ["O", 0.3778, 0.7298, 0.8636], ["O", 0.6339, 0.9889, 0.7514], ["In", 0.6739, 0.435, 0.7451], ["N", 0.3664, 0.98, 0.7196], ["O", 0.5523, 0.3834, 0.7065], ["O", 0.68, 0.8315, 0.6162], ["Ga", 0.5218, 0.4814, 0.8008], ["Ga", 0.9538, 0.5838, 0.6881], ["Ga", 0.5698, 0.4658, 0.8905], ["O", 0.4042, 0.3511, 0.9098], ["O", 0.738, 0.4936, 0.6607], ["O", 0.1731, 0.807, 0.6136], ["O", 0.9739, 0.143, 0.6597], ["Ga", 0.8105, 0.9958, 0.7546], ["In", 0.7021, 0.8363, 0.888], ["O", 0.5077, 0.5162, 0.9638], ["In", 0.9612, 0.9071, 0.6961], ["Ga", 0.2431, 0.3039, 0.8887], ["O", 0.6489, 0.3373, 0.9601], ["Ga", 0.3379, 0.4049, 0.7476], ["N", 0.1176, 0.6068, 0.7085], ["N", 0.3962, 0.8042, 0.7991], ["Ga", 0.9669, 0.4266, 0.7279], ["O", 0.8189, 0.3023, 0.6583], ["N", 0.1488, 0.8344, 0.9584], ["Ga", 0.35, 0.1805, 0.6476], ["N", 0.8707, 0.8395, 0.6585], ["O", 0.9538, 0.6562, 0.9244], ["In", 0.35, 0.4863, 0.6344], ["O", 0.8321, 0.2306, 0.8656], ["In", 0.5145, 0.8458, 0.638], ["O", 0.8062, 0.7992, 0.921], ["O", 0.5046, 0.1673, 0.6635], ["In", 0.8313, 0.1428, 0.6891], ["In", 0.5386, 0.1947, 0.8058], ["O", 0.5898, 0.3266, 0.8742], ["Ga", 0.8405, 0.487, 0.6303], ["O", 0.1878, 0.5072, 0.6579], ["Ga", 0.1916, 0.6792, 0.6384], ["N", 0.8337, 0.1736, 0.9582], ["In", 0.3201, 0.0069, 0.9395], ["N", 0.8864, 0.0152, 0.719], ["Ga", 0.807, 0.4899, 0.9386], ["O", 0.0047, 0.4937, 0.6148], ["Ga", 0.4876, 0.8056, 0.9484], ["O", 0.8112, 0.3583, 0.913], ["In", 0.0105, 0.3555, 0.9356], ["N", 0.8252, 0.4596, 0.7131], ["O", 0.5168, 0.4779, 0.762], ["In", 0.489, 0.9141, 0.8415], ["Ga", 0.4622, 0.4579, 0.688], ["O", 0.6911, 0.01, 0.6567], ["O", 0.5173, 0.6141, 0.665], ["N", 0.1516, 0.5783, 0.9131], ["O", 0.6732, 0.1764, 0.7058], ["O", 0.0932, 0.8862, 0.7243], ["Ga", 0.2426, 0.8358, 0.7903], ["O", 0.453, 0.3106, 0.814], ["In", 0.8592, 0.5949, 0.8227], ["Ga", 0.2542, 0.0437, 0.7423], ["Ga", 0.4652, 0.6262, 0.8512], ["O", 0.4647, 0.096, 0.9086], ["Ga", 0.8174, 0.2265, 0.8262], ["O", 0.4916, 0.9815, 0.9586], ["O", 0.6333, 0.8253, 0.8435], ["N", 0.6556, 0.8272, 0.9627], ["Ga", 0.5875, 0.9313, 0.7875], ["O", 0.3447, 0.8249, 0.6621], ["In", 0.0518, 0.8679, 0.6357], ["Ga", 0.1392, 0.1743, 0.9453], ["Ga", 0.6687, 0.6717, 0.9464], ["O", 0.6026, 0.6223, 0.8732], ["Ga", 0.7626, 0.8118, 0.8198], ["Ga", 0.3682, 0.9889, 0.6792], ["Ga", 0.9997, 0.595, 0.7741], ["O", 0.9848, 0.9854, 0.6121], ["O", 0.9744, 0.1603, 0.7652], ["N", 0.3193, 0.1852, 0.9577], ["Ga", 0.3293, 0.614, 0.7917], ["O", 0.1543, 0.3315, 0.963], ["O", 0.0776, 0.6824, 0.8079], ["Ga", 0.1411, 0.6659, 0.9462], ["O", 0.904, 0.9966, 0.8686], ["Ga", 0.2028, 0.7884, 0.7232], ["Ga", 0.8144, 0.9931, 0.9451], ["Ga", 0.3202, 0.6228, 0.8966], ["Ga", 0.8507, 0.9889, 0.6369], ["Ga", 0.9029, 0.1384, 0.8883], ["O", 0.2538, 0.1616, 0.87], ["N", 0.0776, 0.2319, 0.91], ["O", 0.3449, 0.3306, 0.662], ["O", 0.8191, 0.6641, 0.9654], ["In", 0.0586, 0.6697, 0.888], ["O", 0.4139, 0.0507, 0.8448], ["In", 0.0686, 0.966, 0.86], ["N", 0.9879, 0.9958, 0.9579], ["O", 0.9857, 0.5036, 0.9628], ["O", 0.2164, 0.0077, 0.6656], ["N", 0.742, 0.0218, 0.9103], ["In", 0.6661, 0.15, 0.9301], ["O", 0.8395, 0.1558, 0.6126], ["O", 0.8433, 0.6447, 0.6128], ["Ga", 0.4182, 0.1501, 0.8749], ["O", 0.7575, 0.361, 0.8277], ["O", 0.3104, 0.141, 0.6127], ["In", 0.0119, 0.3197, 0.6366], ["O", 0.0256, 0.6624, 0.6556], ["O", 0.9326, 0.8287, 0.8298], ["O", 0.4878, 0.7276, 0.915], ["N", 0.2356, 0.4564, 0.7707], ["O", 0.6997, 0.3234, 0.6125], ["O", 0.8863, 0.5564, 0.8646], ["O", 0.3406, 0.6725, 0.6158], ["O", 0.9591, 0.4154, 0.7658], ["O", 0.5764, 0.2254, 0.76], ["Ga", 0.6866, 0.1639, 0.6321], ["O", 0.1765, 0.3471, 0.6118], ["In", 0.6945, 0.653, 0.6408], ["Ga", 0.055, 0.1861, 0.7299], ["O", 0.169, 0.7259, 0.7589], ["O", 0.2328, 0.2047, 0.7379], ["Ga", 0.7765, 0.3646, 0.8706], ["O", 0.8247, 0.5687, 0.7752], ["N", 0.0313, 0.3186, 0.7098], ["O", 0.3133, 0.4799, 0.8741], ["O", 0.1463, 0.8811, 0.8874], ["O", 0.3127, 0.6862, 0.9638], ["O", 0.5344, 0.0149, 0.6137], ["Ga", 0.4824, 0.3567, 0.9452], ["Ga", 0.9661, 0.8157, 0.9429], ["N", 0.6419, 0.0763, 0.8132], ["O", 0.2875, 0.0099, 0.7782], ["O", 0.5252, 0.5185, 0.6128], ["O", 0.9971, 0.2941, 0.8179], ["Ga", 0.5563, 0.0894, 0.7348], ["O", 0.7325, 0.8826, 0.7864], ["O", 0.4206, 0.5608, 0.8163], ["Ga", 0.1905, 0.4892, 0.6962], ["Ga", 0.6706, 0.3294, 0.6851], ["Ga", 0.0548, 0.3314, 0.7834], ["O", 0.685, 0.6189, 0.8163], ["O", 0.6556, 0.5104, 0.9244], ["O", 0.3439, 0.482, 0.7124]]}, "definitions": "The barrier for holes is the channel's valence edge less the insulator's, and that for electrons is the insulator's conduction edge less the channel's. By our own rule, the glass's valence edge passes over one filled level for every 20 anions, which in oxides usually puts it 0.2 to 0.7 eV under the highest, and with nitrogen can put it further. Its conduction edge passes over up to as many empty levels that are spread over fewer than ten atoms.", "run_times": ["r²SCAN and HSE06 on the channel's crystal (4 atoms): 11 s on 16 vCPUs (Intel Xeon).", "melt, quench and vibrations of the glass with PET-MAD, 6 runs (125 atoms): 2,183 to 3,270 s each on 4 vCPUs (AMD EPYC).", "r²SCAN relaxation of the glass in the DFT code, 5 runs (125 atoms): 107 to 531 s each on 16 vCPUs (AMD EPYC, Intel Xeon).", "levels of the glass in the DFT code, once with HSE06 and twice with dielectric-dependent PBE0, 5 runs (125 atoms): 410 to 652 s each on 16 vCPUs (AMD EPYC).", "r²SCAN relaxation of the glass in the DFT code, with no result: 263 s on 16 vCPUs (AMD EPYC).", "melt and quench of the insulator on the channel with PET-MAD, 10 runs (311 atoms): 1,279 to 1,990 s each on 16 vCPUs (AMD EPYC).", "r²SCAN relaxation of the stack in the DFT code, 10 runs (401 atoms): 484 to 831 s each on 16 vCPUs (AMD EPYC, Intel Xeon)."]}